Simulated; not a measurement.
{"formula": "Sr(NO3)2", "space_group": "Pa-3", "property": "phonon spectrum", "method": {"name": "harmonic phonons by finite displacements in r²SCAN", "program": "The DFT code for the forces and phonopy 4.13 for the interpolation, with our own scripts for the force constants and sums", "known_error": "In our tests of r²SCAN on insulators without moments, the highest optical frequency at Γ, without any longitudinal shift, was typically 1.3% from the measured one (91 crystals) and the entropy at 298 K 1.2% (62), with nine in ten within about 6 and 4%, but one soft polar mode was 30% too low."}, "notes": ["The force constants are from frozen waves at 4 distinct wavevectors, on a superlattice that is at least 15 Å across.", "The LO–TO splitting is from Born charges and ε∞ found by perturbation theory with r²SCAN.", "The optical frequencies at Γ are without the shift of the longitudinal modes.", "The sums over the modes are given whether or not the crystal survives to each temperature, and leave out anharmonicity and thermal expansion.", "An instability between the calculated wavevectors could be missed, as could a weak one to a uniform strain.", "The Debye temperature is that of a Debye spectrum with the same mean frequency, and can lie far from the usual one, which rests on the sound waves.", "The dispersion's lines are in the reciprocal axes of the conventional cell, and run from Γ up to the wave that doubles the primitive cell. A point with * is interpolated, which is least sure for the lowest branches, and can make a real mode imaginary. At ζ = 0 the longitudinal modes have their shift for that direction. Only the lowest and the highest modes are listed, and … stands for the rest.", "The remaining notes are on the crystal's structure and ground state.", "The gap in r²SCAN is typically 20 to 30% too narrow, by our tests."], "structure": {"cell": {"a": 7.767}, "sites": [["Sr", "4a", 0, 0, 0], ["N", "8c", 0.3412, 0.3412, 0.3412], ["O", "24d", 0.0273, 0.7296, 0.7806]], "relaxed_in": "r²SCAN", "starting_structure": "a measured one from the Crystallography Open Database"}, "values": {"has_imaginary_modes": false, "highest_frequency_cm-1": 1480, "optical_frequencies_at_gamma_cm-1": [62, 62, 62, 69, 73, 73, 97, 97, 97, 99, 113, 113, 113, 113, 113, 113, 116, 116, 116, 132, 132, 133, 133, 133, 145, 145, 160, 162, 162, 162, 163, 163, 163, 170, 170, 170, 172, 172, 172, 172, 172, 177, 177, 177, 181, 193, 193, 193, 195, 196, 196, 211, 211, 211, 222, 222, 222, 741, 741, 742, 742, 742, 743, 743, 744, 744, 744, 745, 745, 745, 748, 748, 748, 814, 814, 814, 814, 815, 815, 815, 817, 1082, 1082, 1082, 1082, 1082, 1082, 1083, 1084, 1385, 1385, 1385, 1397, 1397, 1430, 1430, 1430, 1445, 1445, 1452, 1452, 1452, 1460, 1460, 1460], "highest_longitudinal_frequency_at_gamma_cm-1": 1480, "frequencies_at_zone_boundary_cm-1": {"R": [36, 36, 36, 36, 53, 53, 53, 53, 95, 95, 95, 95, 117, 117, 117, 117, 119, 119, 119, 119, 133, 133, 133, 133, 141, 141, 141, 141, 142, 142, 142, 142, 149, 149, 149, 149, 169, 169, 169, 169, 175, 175, 175, 175, 190, 190, 190, 190, 196, 196, 196, 196, 208, 208, 208, 208, 211, 211, 211, 211, 742, 742, 742, 742, 742, 742, 742, 742, 744, 744, 744, 744, 748, 748, 748, 748, 814, 814, 814, 814, 816, 816, 816, 816, 1082, 1082, 1082, 1082, 1082, 1082, 1082, 1082, 1409, 1409, 1409, 1409, 1418, 1418, 1418, 1418, 1440, 1440, 1440, 1440, 1473, 1473, 1473, 1473], "M": [46, 46, 46, 46, 75, 75, 75, 75, 92, 92, 92, 92, 101, 101, 101, 101, 123, 123, 123, 123, 129, 129, 129, 129, 133, 133, 133, 133, 146, 146, 146, 146, 155, 155, 155, 155, 171, 171, 171, 171, 179, 179, 179, 179, 185, 185, 185, 185, 194, 194, 194, 194, 207, 207, 207, 207, 217, 217, 217, 217, 742, 742, 742, 742, 743, 743, 743, 743, 744, 744, 744, 744, 747, 747, 747, 747, 814, 814, 814, 814, 816, 816, 816, 816, 1082, 1082, 1082, 1082, 1082, 1082, 1082, 1082, 1400, 1400, 1400, 1400, 1424, 1424, 1424, 1424, 1443, 1443, 1443, 1443, 1471, 1471, 1471, 1471], "X": [48, 48, 51, 51, 74, 74, 75, 75, 88, 88, 94, 94, 99, 99, 101, 101, 114, 114, 125, 125, 125, 125, 130, 130, 131, 131, 137, 137, 140, 140, 150, 150, 159, 159, 162, 162, 168, 168, 173, 173, 181, 181, 182, 182, 185, 185, 185, 185, 193, 193, 200, 200, 200, 200, 206, 206, 217, 217, 220, 220, 741, 741, 742, 742, 743, 743, 743, 743, 744, 744, 744, 744, 747, 747, 747, 747, 814, 814, 814, 814, 816, 816, 816, 816, 1082, 1082, 1082, 1082, 1082, 1082, 1083, 1083, 1391, 1391, 1402, 1402, 1423, 1423, 1435, 1435, 1435, 1435, 1449, 1449, 1463, 1463, 1474, 1474]}, "dispersion_cm-1": {"(ζ, 0, 0)": {"ζ = 0": [0, 0, 0, 62, 62, 63, 69, 73, 73, 97, 97, 97, 99, 113, 113, 113, 113, 113, 115, 116, 116, 123, 132, 132, 133, 133, 136, "…", 1439, 1445, 1445, 1452, 1452, 1452, 1460, 1460, 1480], "ζ = 1/4*": [27, 27, 42, 59, 67, 68, 69, 75, 75, 92, 96, 99, 100, 106, 110, "…", 1451, 1458, 1462, 1467, 1479], "ζ = 1/2": [48, 48, 51, 51, 74, 74, 75, 75, 88, 88, 94, 94, 99, 99, 101, 101, 114, 114, 125, 125, 125, 125, 130, 130, 131, 131, 137, 137, 140, 140, "…", 1435, 1435, 1435, 1435, 1449, 1449, 1463, 1463, 1474, 1474]}, "(ζ, ζ, 0)": {"ζ = 0": [0, 0, 0, 62, 62, 63, 69, 73, 73, 97, 97, 97, 99, 113, 113, 113, 113, 113, 115, 116, 116, 123, 132, 132, 133, 133, 136, "…", 1439, 1445, 1445, 1452, 1452, 1452, 1460, 1460, 1480], "ζ = 1/4*": [26, 38, 56, 61, 63, 66, 71, 79, 79, 89, 96, 99, 100, 105, 106, "…", 1451, 1460, 1463, 1469, 1478], "ζ = 1/2": [46, 46, 46, 46, 75, 75, 75, 75, 92, 92, 92, 92, 101, 101, 101, 101, 123, 123, 123, 123, 129, 129, 129, 129, 133, 133, 133, 133, 146, 146, 146, 146, 155, 155, 155, 155, 171, 171, 171, 171, 179, 179, 179, 179, 185, 185, 185, 185, 194, 194, 194, 194, 207, 207, 207, 207, 217, 217, 217, 217, "…", 1082, 1082, 1082, 1082, 1400, 1400, 1400, 1400, 1424, 1424, 1424, 1424, 1443, 1443, 1443, 1443, 1471, 1471, 1471, 1471]}, "(ζ, ζ, ζ)": {"ζ = 0": [0, 0, 0, 62, 62, 63, 69, 73, 73, 97, 97, 97, 99, 113, 113, 113, 113, 113, 115, 116, 116, 123, 132, 132, 133, 133, 136, "…", 1439, 1445, 1445, 1452, 1452, 1452, 1460, 1460, 1480], "ζ = 1/4*": [33, 33, 53, 59, 59, 72, 77, 77, 82, 83, 98, 98, 103, 105, 105, 111, 111, 114, 122, 123, 123, 126, "…", 1436, 1450, 1450, 1465, 1467, 1467, 1478], "ζ = 1/2": [36, 36, 36, 36, 53, 53, 53, 53, 95, 95, 95, 95, 117, 117, 117, 117, 119, 119, 119, 119, 133, 133, 133, 133, 141, 141, 141, 141, 142, 142, 142, 142, 149, 149, 149, 149, 169, 169, 169, 169, 175, 175, 175, 175, 190, 190, 190, 190, 196, 196, 196, 196, 208, 208, 208, 208, 211, 211, 211, 211, "…", 1082, 1082, 1082, 1082, 1082, 1082, 1082, 1082, 1409, 1409, 1409, 1409, 1418, 1418, 1418, 1418, 1440, 1440, 1440, 1440, 1473, 1473, 1473, 1473]}}, "density_of_states": {"bin_width_cm-1": 100, "percent_of_modes": [11, 37, 7, 0, 0, 0, 0, 15, 7, 0, 7, 0, 0, 2, 13]}, "mean_frequency_cm-1": 543, "mean_frequency_by_element_cm-1": {"Sr": 117, "N": 948, "O": 479}, "debye_temperature_of_the_mean_frequency_K": 1041, "widest_gap_cm-1": 516, "branch_groups": [{"branches": 60, "range_cm-1": [0, 225], "kinetic_energy_percent": {"O": 71, "Sr": 20}}, {"branches": 16, "range_cm-1": [741, 748], "kinetic_energy_percent": {"O": 94}}, {"branches": 8, "range_cm-1": [814, 817], "kinetic_energy_percent": {"N": 77, "O": 23}}, {"branches": 8, "range_cm-1": [1081, 1084], "kinetic_energy_percent": {"O": 100}}, {"branches": 16, "range_cm-1": [1385, 1480], "kinetic_energy_percent": {"N": 71, "O": 29}}], "zero_point_energy_meV_per_atom": 101.0, "vibrational_free_energy_meV_per_atom": {"50 K": 101, "100 K": 98, "200 K": 86, "298 K": 67, "600 K": -20, "1000 K": -185}, "vibrational_entropy_J_per_K_mol_atoms": {"50 K": 2.3, "100 K": 7.3, "200 K": 15.4, "298 K": 21.1, "600 K": 33.8, "1000 K": 45.0}, "isochoric_heat_capacity_J_per_K_mol_atoms": {"50 K": 4.6, "100 K": 9.7, "200 K": 13.3, "298 K": 15.7, "600 K": 20.5, "1000 K": 23.0}, "isochoric_specific_heat_at_298_K_J_per_g_K": 0.667, "mean_on_site_force_constant_N_per_m": {"Sr": 87, "N": 966, "O": 387}, "rms_displacement_along_one_axis_at_298_K_Å": {"Sr": 0.118, "N": 0.123, "O": 0.149}, "rms_displacement_along_one_axis_at_0_K_Å": {"Sr": 0.046, "N": 0.058, "O": 0.073}}, "measured": ["The measured heat capacity is 16.66 J/(K·mol of atoms), at 298 K (quoted by the CRC Handbook of Chemistry and Physics, 2000).", "The measured standard entropy is 21.62 J/(K·mol of atoms), at 298 K (quoted by the CRC Handbook of Chemistry and Physics, 2000).", "A measured heat capacity is at constant pressure, and so tends to lie above one at constant volume. It also includes any share of the spins and of the conduction electrons.", "A measured entropy includes any share of the spins and of the conduction electrons, and what expansion adds, which a value at a fixed volume leaves out.", "Measured: Debye temperature 211 K (from elastic constants, NO3 counted as one unit).", "Measured: heat capacity 149.9 J/(mol K) (298 K).", "Measured: heat capacity 149.9 J/(mol K) (298.15 K, evaluated compilation).", "Measured: standard entropy 194.6 J/(mol K) (298.15 K, evaluated compilation)."], "ground_state": {"method": "r²SCAN", "program": "dft", "energy_above_hull_meV_per_atom": 0, "magnetic_order": "none"}, "notes_on_the_results": {"notes": ["The zone's boundary is listed only where a wave doubles the cell. The softest mode there has 51% of its kinetic energy on O, 38% on Sr and 12% on N. O moves furthest."]}, "run_times": {"this_property": ["r²SCAN single point (36 atoms, 32 k-points): 15 s on 4 vCPUs (AMD EPYC).", "r²SCAN single point, 43 runs: from 12 s (36 atoms, 32 k-points) to 36 s (72 atoms, 16 k-points) on 16 vCPUs (AMD EPYC), summing to 17 min.", "r²SCAN DFPT permittivity and Born charges with their ground state (36 atoms, 3×3×3 k-mesh, further k-points of its own for the field's response): 16 s on 16 vCPUs (AMD EPYC).", "phonopy, phonon spectrum and thermal properties from given force constants (36 atoms): 7 s on 4 vCPUs (Intel Xeon).", "phonopy, phonon density of states from given force constants (36 atoms): 2 s on 4 vCPUs (Intel Xeon).", "phonopy, phonon dispersion from given force constants (36 atoms): 2 s on 4 vCPUs (Intel Xeon).", "Together these used 4.6 vCPU-hours."]}}